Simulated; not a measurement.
{"formula": "V2CrPd9", "space_group": "P4/mmm", "property": "relaxed structure and formation energy", "method": {"name": "r²SCAN", "program": "dft", "known_error": "On magnetic metals in our tests, it missed measured formation enthalpies by 0.08 eV per atom and volumes by 2% on average. Its competing phases and elements may have used any of our builds. Put on one zero, their energies agreed within 0.13 meV per atom in nine of ten, but about one magnetic run in fifty ended in another state."}, "notes": ["A learned potential took the relaxation's first steps, and DFT finished it. No distortion of lower symmetry was looked for, except any that an order of spins or orbitals brings, so the crystal may be unstable against one.", "The hull is built from a list of measured and predicted phases of these elements, in the same method. Most of those were relaxed by a learned potential and then loosely by DFT, which in a few left the potential's cell as it was.", "In our tests the cohesive energies of 22 transition metals missed by 0.4 eV per atom on average, and a compound carries its elements' errors in proportion.", "The states at the Fermi level are averaged over about 0.1 eV.", "A label such as Pd1 counts that element's sites, in the structure's order.", "The formation energy is relative to bcc V, antiferromagnetic bcc Cr and fcc Pd (ferromagnetic in r²SCAN, unlike the real metal; the moments lower that metal by about 10 meV per Pd atom).", "Our list of phases has no other structure of this formula, so none was compared.", "r²SCAN puts the magnetic metals Cr, Fe and Co too low in energy beside many of their compounds, so one that has been made can seem unstable, most of all where that element is among its competing phases. In our tests, the formation energies of CoSb, Co₂P, Zr₂Co, HfCo₂, FeGe, FeSi and Cr₃Si lay about 0.1 to 0.2 eV per atom above measured ones, but those of Pt's alloys with Cr or Fe (CrPt₃, FePt, FePt₃ and Fe₃Pt) lay about as far below.", "r²SCAN can give a metal moments that are too large, or that the real one lacks, and can choose the wrong order."], "structure": {"cell": {"a": 3.874, "c": 11.723}, "sites": [["V", "2g", 0, 0, 0.3296], ["Cr", "1a", 0, 0, 0], ["Pd", "1c", 0.5, 0.5, 0], ["Pd", "2e", 0, 0.5, 0.5], ["Pd", "2h", 0.5, 0.5, 0.3356], ["Pd", "4i", 0, 0.5, 0.1705]], "relaxed_in": "r²SCAN", "before_relaxation": {"source": "a calculated one from the Alexandria database", "space_group": "P4/mmm", "cell": {"a": 3.902, "c": 11.712}, "sites": [["V", "2g", 0, 0, 0.3289], ["Cr", "1a", 0, 0, 0], ["Pd", "1c", 0.5, 0.5, 0], ["Pd", "2e", 0, 0.5, 0.5], ["Pd", "2h", 0.5, 0.5, 0.3359], ["Pd", "4i", 0, 0.5, 0.1716]]}}, "values": {"formation_energy_eV_per_atom": -0.249, "energy_above_hull_meV_per_atom": 0, "cohesive_energy_eV_per_atom": 4.39, "band_gap_eV": 0.0, "states_at_fermi_level_per_eV_per_atom": 0.86, "unenhanced_sommerfeld_coefficient_mJ_per_K2_per_mol_of_atoms": 2.03, "density_g_per_cm3": 10.49, "volume_Å3_per_atom": 14.66, "magnetic_order": "antiferromagnetic", "kind_of_order_is_decided_in_this_method": true, "net_moment_μB_per_formula_unit": 0.0, "dimensions_of_bonding": 3, "is_polar": false, "nearest_neighbours_Å": {"V–Pd": 2.69, "Pd–Pd": 2.73, "Cr–Pd": 2.74}, "neighbours": {"V": "12 Pd (4 at 2.69, 4 at 2.74 and 4 at 2.78 Å) [cuboctahedron]", "Cr": "12 Pd (4 at 2.74 and 8 at 2.78 Å) [cuboctahedron]", "Pd1": "4 Cr at 2.74 Å and 8 Pd at 2.78 Å [cuboctahedron]", "Pd2": "8 Pd (4 at 2.73 and 4 at 2.74 Å) and 4 V at 2.78 Å [cuboctahedron]", "Pd3": "8 Pd (4 at 2.73 and 4 at 2.74 Å) and 4 V at 2.74 Å [cuboctahedron]", "Pd4": "2 V at 2.69 Å, 8 Pd (6 at 2.74 and 2 at 2.78 Å) and 2 Cr at 2.78 Å [cuboctahedron]"}, "shortest_distances_of_other_pairs_Å": {"V–Cr": 3.86, "V–V": 3.87, "Cr–Cr": 3.87}, "lowest_mixture_of_other_formulas": [{"formula": "VPd3", "space_group": "I4/mmm", "share_of_atoms": 0.667, "formation_energy_eV_per_atom": -0.278, "structure_is_from": "the Materials Project"}, {"formula": "CrPd3", "space_group": "Pm-3m", "share_of_atoms": 0.333, "formation_energy_eV_per_atom": -0.161, "structure_is_from": "the Materials Project"}], "energy_above_that_mixture_meV_per_atom": -10}, "run_times": {"relaxation_and_ground_state": ["The learned potential PET-OMat, first guess at the structure, which DFT may not use (12 atoms): 12 s on 4 vCPUs (AMD EPYC).", "r²SCAN single point, 4 runs (12 atoms, spin-polarised): from 14 s (50 k-points) to 38 s (256 k-points, light settings) on 4 vCPUs (AMD EPYC), summing to 98 s.", "r²SCAN single point, 12 runs (spin-polarised): from 15 s to 38 s (both of those: 24 atoms, 128 k-points, light settings) on 16 vCPUs (AMD EPYC), summing to 4.5 min.", "r²SCAN relaxation, 3 runs (spin-polarised): from 21 s (12 atoms, 256 k-points, 5 steps) to 81 s (24 atoms, 120 k-points, 6 steps) on 16 vCPUs (AMD EPYC), summing to 2.1 min.", "r²SCAN single point with band energies (24 atoms, 243 k-points, bands at 65 k-points, spin-polarised): 69 s on 16 vCPUs (AMD EPYC).", "Together these used 2.2 vCPU-hours."]}}